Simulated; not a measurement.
{"formula": "CuGe3As4", "space_group": "Pmn2_1", "property": "relaxed structure and formation energy", "method": {"name": "r²SCAN", "program": "dft", "known_error": "On compounds other than oxides and halides in our tests, it missed measured formation enthalpies by 0.06 eV per atom and volumes by 1.6% on average. Its competing phases and elements may have used any of our builds. Put on one zero, their energies agreed within 0.13 meV per atom in nine of ten, but about one magnetic run in fifty ended in another state."}, "notes": ["A learned potential took the relaxation's first steps, and DFT finished it. No distortion of lower symmetry was looked for, except any that an order of spins or orbitals brings, so the crystal may be unstable against one.", "The hull is built from a list of measured and predicted phases of these elements, in the same method. Most of those were relaxed by a learned potential and then loosely by DFT, which in a few left the potential's cell as it was.", "In our tests the cohesive energies of 22 transition metals missed by 0.4 eV per atom on average, and a compound carries its elements' errors in proportion.", "The states at the Fermi level are averaged over about 0.1 eV.", "A label such as Ge1 counts that element's sites, in the structure's order.", "The formation energy is relative to fcc Cu, diamond Ge and black As (not its usual form).", "Our list of phases has no other structure of this formula, so none was compared."], "structure": {"cell": {"a": 8.446, "b": 6.628, "c": 6.411}, "sites": [["Cu", "2a", 0, 0.1695, 0], ["Ge", "2a", 0, 0.8197, 0.4972], ["Ge", "4b", 0.2479, 0.3265, 0.4953], ["As", "2a", 0, 0.171, 0.368], ["As", "2a", 0, 0.8312, 0.8828], ["As", "4b", 0.2403, 0.3198, 0.8815]], "relaxed_in": "r²SCAN", "before_relaxation": {"source": "a calculated one from the Alexandria database", "space_group": "Pmn2_1", "cell": {"a": 8.315, "b": 6.86, "c": 6.591}, "sites": [["Cu", "2a", 0, 0.1669, 0], ["Ge", "2a", 0, 0.8218, 0.4969], ["Ge", "4b", 0.2481, 0.3304, 0.4957], ["As", "2a", 0, 0.1652, 0.3619], ["As", "2a", 0, 0.8393, 0.8798], ["As", "4b", 0.2382, 0.3231, 0.8781]]}}, "values": {"formation_energy_eV_per_atom": 0.011, "energy_above_hull_meV_per_atom": 74, "cohesive_energy_eV_per_atom": 3.37, "band_gap_eV": 0.0, "states_at_fermi_level_per_eV_per_atom": 0.17, "unenhanced_sommerfeld_coefficient_mJ_per_K2_per_mol_of_atoms": 0.4, "density_g_per_cm3": 5.38, "volume_Å3_per_atom": 22.43, "magnetic_order": "none", "dimensions_of_bonding": 3, "is_polar": true, "nearest_neighbours_Å": {"Cu–As": 2.36, "Ge–As": 2.46}, "neighbours": {"Cu": "4 As (2 at 2.36 and 2 at 2.39 Å) [CuAs₄ tetrahedron, angles 107 to 117°]", "Ge1": "4 As (2 at 2.47 and 2 at 2.49 Å) [GeAs₄ tetrahedron, angles 104 to 123°]", "Ge2": "4 As (1 at 2.46, 1 at 2.47 and 2 at 2.48 Å) [GeAs₄ tetrahedron, angles 106 to 117°]", "As1": "1 Cu at 2.36 Å and 3 Ge at 2.47 Å", "As2": "1 Cu at 2.36 Å and 3 Ge (1 at 2.47 and 2 at 2.48 Å)", "As3": "1 Cu at 2.39 Å and 3 Ge (1 at 2.46, 1 at 2.48 and 1 at 2.49 Å)"}, "shortest_distances_of_other_pairs_Å": {"Ge–Ge": 3.88, "Cu–Ge": 3.92}, "lowest_mixture_of_other_formulas": [{"formula": "CuGe2As3", "space_group": "Cc", "share_of_atoms": 0.75, "formation_energy_eV_per_atom": -0.064, "structure_is_from": "Alexandria"}, {"formula": "GeAs", "space_group": "C2/m", "share_of_atoms": 0.25, "formation_energy_eV_per_atom": -0.061, "structure_is_from": "the Materials Project"}], "energy_above_that_mixture_meV_per_atom": 74}, "notes_on_the_results": {"notes": ["Through its 4 As, Cu shares corners with 12 Ge. Through its 4 As, each Ge shares corners with 4 Cu and 8 Ge (Ge–As–Ge 103 to 118°).", "No moments survive from a start with parallel spins."]}, "run_times": {"relaxation_and_ground_state": ["The learned potential PET-MAD, first guess at the structure, which DFT may not use (16 atoms): 15 s on 4 vCPUs (AMD EPYC).", "r²SCAN single point, 2 runs (16 atoms): 42 s (96 k-points, light settings) and 83 s (36 k-points, spin-polarised) on 4 vCPUs (Intel Xeon).", "r²SCAN single point, 2 runs (16 atoms): 25 s (96 k-points, spin-polarised, light settings) and 41 s (240 k-points) on 16 vCPUs.", "r²SCAN relaxation (16 atoms, 120 k-points, 9 steps): 52 s on 16 vCPUs (Intel Xeon).", "r²SCAN single point with band energies (16 atoms, 120 k-points, bands at 142 k-points): 91 s on 16 vCPUs (Intel Xeon).", "Together these used 65 vCPU-minutes."]}}